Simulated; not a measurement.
{"formula": "CrRh", "space_group": "C2/m", "property": "plasma frequency and Fermi velocity", "method": {"name": "r²SCAN", "program": "The DFT code and BoltzTraP2 26.3.1", "known_error": "In our tests on 28 metals, its plasma frequencies missed the measured ones by 13% in the median and were mostly too high, most of all in the magnets Fe and FeSn, at 1.7 and 2.6 times the measured."}, "notes": ["BoltzTraP2 interpolated the bands from 2756 irreducible k-points. The sums over the Fermi surface are at 300 K, without spin–orbit coupling. The plasma frequency is Drude's, unscreened. All electrons are taken to have one mean free path λ, which isn't calculated. Correlations that make electrons heavier are left out.", "These are the figures of the magnetic order that is given, and can change much with that order.", "The remaining notes are on the crystal's structure and ground state.", "r²SCAN puts the magnetic metals Cr, Fe and Co too low in energy beside many of their compounds, so one that has been made can seem unstable, most of all where that element is among its competing phases.", "r²SCAN can give a metal moments that are too large, or that the real one lacks, and can choose the wrong order.", "r²SCAN's large moments on Cr made several metals' volumes over 5% too large in our tests."], "caution": "The crystal's structure or ground state is in some doubt; see the notes after the results.", "structure": {"cell": {"a": 9.741, "b": 2.713, "c": 4.635, "beta": 117.26}, "sites": [["Cr", "4i", 0.1226, 0, 0.2861], ["Rh", "4i", 0.3728, 0, 0.21]], "relaxed_in": "r²SCAN", "starting_structure": "a calculated one from the Alexandria database"}, "values": {"plasma_frequency_eV": 4.08, "rms_fermi_velocity_1e5_m_per_s": 3.44, "resistivity_times_mean_free_path_1e-16_ohm_m2": 11.1, "lowest_plasma_frequency_eV": 2.97, "highest_plasma_frequency_eV": 4.55, "resistivity_times_mean_free_path_along_best_axis_1e-16_ohm_m2": 9.28, "resistivity_times_mean_free_path_along_worst_axis_1e-16_ohm_m2": 18.2}, "ground_state": {"method": "r²SCAN", "program": "dft", "energy_above_hull_meV_per_atom": 38, "magnetic_order": "antiferromagnetic"}, "notes_on_the_results": {"notes": ["The plasma frequency is 4.55 eV along b, 4.52 along c and 2.97 normal to the bc plane, with a root mean square of 4.08. On their own k-mesh, these sums have 0.73 states per eV and atom at the Fermi level.", "The resistivity times λ is 9.28 × 10⁻¹⁶ Ω m² along c, 9.35 along b and 18.2 normal to the bc plane, with a harmonic mean of 11.1.", "The remaining notes are on the crystal's structure and ground state.", "The crystal lies 38 meV per atom above another structure of this formula, one built by analogy with a form of MoRh, in space group Pmma.", "In its magnetic order, a distortion strains the crystal by up to 0.6% and shifts atoms by up to 0.06 Å, which is averaged out in the structure that is given."]}, "run_times": {"this_property": ["r²SCAN single point with band energies, 10 runs (8 atoms, 810 k-points, spin-polarised): from 41 s to 64 s (both of those: bands at 551 k-points) on 16 vCPUs (Intel Xeon), summing to 9.0 min.", "BoltzTraP2, band interpolation and Boltzmann transport, 3 runs (8 atoms): from 8 s (14 bands, 365 irreducible k-points) to 40 s (16 bands, 2,756 irreducible k-points) on 4 vCPUs (AMD EPYC), summing to 57 s.", "Together these used 2.5 vCPU-hours."]}}